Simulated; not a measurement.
{"formula": "Mg3MnO4", "space_group": "I4/mmm", "property": "electric field gradients and quadrupole couplings", "method": {"name": "r²SCAN+U (U = 1.7 eV on Mn)", "program": "dft", "known_error": "In our tests on 74 crystals, none a known magnet or with a U, 83 quadrupole couplings lay typically 10% from the measured ones, but small ones can be far off, and in four salts with nearly degenerate d orbitals Fe's Mössbauer splittings were mostly 1.6 to 3 times too large."}, "notes": ["The gradients are for atoms at rest. Vzz is the tensor's principal value of largest size. A coupling is the size of eQVzz/h, for the isotope's tabulated quadrupole moment Q (Stone, IAEA, INDC(NDS)-0833, 2021). A site's number counts its element's sites in the structure's order.", "The gradients are those of the magnetic state, whose order, uneven filling of the orbitals or slight distortion can give a site a gradient or an asymmetry that the structure's symmetry forbids. Where it makes a site's atoms differ, the largest is given. An NQR line leaves out the hyperfine field of that order, which would split it.", "The remaining notes are on the crystal's structure and ground state.", "In our tests on oxides of divalent Mn or Ni, the gap in r²SCAN with a U was mostly too narrow, by up to 1.8 eV.", "r²SCAN+U can choose the wrong magnetic order, or give one to a crystal that really has none."], "structure": {"cell": {"a": 4.278, "c": 8.567}, "sites": [["Mg", "2a", 0, 0, 0], ["Mg", "4d", 0, 0.5, 0.25], ["Mn", "2b", 0, 0, 0.5], ["O", "4c", 0, 0.5, 0], ["O", "4e", 0, 0, 0.2408]], "relaxed_in": "r²SCAN+U (U = 1.7 eV on Mn)", "starting_structure": "a calculated one from the Materials Project"}, "values": {"sites": {"Mg1": {"Vzz_1e21_V_per_m2": -1.0, "asymmetry": 0.0, "isotope": "25Mg", "quadrupole_coupling_size_MHz": 4.82, "highest_NQR_line_MHz": 1.44}, "Mg2": {"Vzz_1e21_V_per_m2": 0.053, "asymmetry": 0.0, "isotope": "25Mg", "quadrupole_coupling_size_MHz": 0.256, "highest_NQR_line_MHz": 0.077}, "Mn": {"Vzz_1e21_V_per_m2": 2.61, "asymmetry": 0.0, "Vzz_axis": "along c (towards a neighbouring O)", "isotope": "55Mn", "quadrupole_coupling_size_MHz": 20.8, "highest_NQR_line_MHz": 6.25}, "O1": {"Vzz_1e21_V_per_m2": 1.25, "asymmetry": 0.56, "isotope": "17O", "quadrupole_coupling_size_MHz": 0.777, "highest_NQR_line_MHz": 0.221}, "O2": {"Vzz_1e21_V_per_m2": 0.08, "asymmetry": 0.04, "isotope": "17O", "quadrupole_coupling_size_MHz": 0.05, "highest_NQR_line_MHz": 0.015}}}, "ground_state": {"method": "r²SCAN+U", "program": "dft", "energy_above_hull_meV_per_atom": 24, "magnetic_order": "antiferromagnetic"}, "notes_on_the_results": {"notes": ["By Löwdin's projections, Mn's d orbitals hold 5.31 electrons, and dxy + dx²−y² − (dxz + dyz)/2 − dz² is +0.02, with z along the axis of Vzz. These counts move charge from anions to cations, so they compare only between sites with like neighbours, and to about 0.03 electron. A positive imbalance makes Vzz more positive, but uneven p orbitals, which aren't counted, often outweigh it."]}, "run_times": {"this_property": ["r²SCAN+U single point with electric field gradients (16 atoms, 216 k-points, spin-polarised): 10 s on 16 vCPUs (AMD EPYC).", "r²SCAN+U single point (16 atoms, 216 k-points, spin-polarised): 18 s on 16 vCPUs (AMD EPYC).", "Together these used 7.5 vCPU-minutes."]}}